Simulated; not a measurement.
{"formula": "Mo5Cr", "space_group": "Cmmm", "property": "relaxed structure and formation energy", "method": {"name": "r²SCAN", "program": "dft", "known_error": "On magnetic metals in our tests, it missed measured formation enthalpies by 0.08 eV per atom and volumes by 2% on average. Its competing phases and elements may have used any of our builds. Put on one zero, their energies agreed within 0.13 meV per atom in nine of ten, but about one magnetic run in fifty ended in another state."}, "notes": ["A learned potential took the relaxation's first steps, and DFT finished it. No distortion of lower symmetry was looked for, except any that an order of spins or orbitals brings, so the crystal may be unstable against one.", "The hull is built from a list of measured and predicted phases of these elements, in the same method. Most of those were relaxed by a learned potential and then loosely by DFT, which in a few left the potential's cell as it was.", "In our tests the cohesive energies of 22 transition metals missed by 0.4 eV per atom on average, and a compound carries its elements' errors in proportion.", "The states at the Fermi level are averaged over about 0.1 eV.", "A label such as Mo1 counts that element's sites, in the structure's order.", "The formation energy is relative to bcc Mo and antiferromagnetic bcc Cr.", "Our list of phases has no other structure of this formula, so none was compared.", "r²SCAN puts the magnetic metals Cr, Fe and Co too low in energy beside many of their compounds, so one that has been made can seem unstable, most of all where that element is among its competing phases. In our tests, the formation energies of CoSb, Co₂P, Zr₂Co, HfCo₂, FeGe, FeSi and Cr₃Si lay about 0.1 to 0.2 eV per atom above measured ones, but those of Pt's alloys with Cr or Fe (CrPt₃, FePt, FePt₃ and Fe₃Pt) lay about as far below.", "r²SCAN can give a metal moments that are too large, or that the real one lacks, and can choose the wrong order."], "structure": {"cell": {"a": 3.119, "b": 13.205, "c": 4.402}, "sites": [["Mo", "2a", 0, 0, 0], ["Mo", "4i", 0, 0.3357, 0], ["Mo", "4j", 0, 0.1655, 0.5], ["Cr", "2c", 0.5, 0, 0.5]], "relaxed_in": "r²SCAN", "before_relaxation": {"source": "a calculated one from the Alexandria database", "space_group": "Cmmm", "cell": {"a": 3.135, "b": 13.186, "c": 4.421}, "sites": [["Mo", "2a", 0, 0, 0], ["Mo", "4i", 0, 0.3351, 0], ["Mo", "4j", 0, 0.1633, 0.5], ["Cr", "2c", 0.5, 0, 0.5]]}}, "values": {"formation_energy_eV_per_atom": 0.086, "energy_above_hull_meV_per_atom": 86, "cohesive_energy_eV_per_atom": 5.19, "band_gap_eV": 0.0, "states_at_fermi_level_per_eV_per_atom": 0.45, "unenhanced_sommerfeld_coefficient_mJ_per_K2_per_mol_of_atoms": 1.07, "density_g_per_cm3": 9.74, "volume_Å3_per_atom": 15.11, "magnetic_order": "antiferromagnetic", "kind_of_order_is_decided_in_this_method": true, "net_moment_μB_per_formula_unit": 0.0, "dimensions_of_bonding": 3, "is_polar": false, "nearest_neighbours_Å": {"Mo–Mo": 2.67, "Mo–Cr": 2.68}, "neighbours": {"Mo1": "10 Mo (4 at 2.67, 4 at 3.10 and 2 at 3.12 Å) and 4 Cr at 2.70 Å", "Mo2": "12 Mo (8 at 2.67 to 2.75 and 4 at 3.12 to 3.15 Å) and 2 Cr at 3.09 Å", "Mo3": "2 Cr at 2.68 Å and 12 Mo (6 at 2.70 to 2.72 and 6 at 3.10 to 3.15 Å)", "Cr": "12 Mo (4 at 2.68, 4 at 2.70 and 4 at 3.09 Å) and 2 Cr at 3.12 Å"}, "lowest_mixture_of_other_formulas": [{"formula": "Mo", "share_of_atoms": 0.833}, {"formula": "Cr", "share_of_atoms": 0.167}], "energy_above_that_mixture_meV_per_atom": 86}, "notes_on_the_results": {"notes": ["The relaxed crystal is itself among the listed phases, one from Alexandria."]}, "run_times": {"relaxation_and_ground_state": ["The learned potential PET-OMat, first guess at the structure, which DFT may not use (6 atoms): 11 s on 4 vCPUs (AMD EPYC).", "r²SCAN single point, 12 runs (6 atoms): from 7 s (540 k-points, light settings) to 36 s (972 k-points, spin-polarised) on 4 vCPUs (AMD EPYC), summing to 3.0 min.", "r²SCAN single point, 6 runs (12 atoms, spin-polarised): from 11 s (225 k-points, light settings) to 22 s (240 k-points, light settings) on 16 vCPUs (AMD EPYC), summing to 96 s.", "r²SCAN relaxation (6 atoms, 450 k-points, 6 steps): 18 s on 4 vCPUs (AMD EPYC).", "r²SCAN relaxation, 8 runs: from 9 s (6 atoms, 972 k-points, 4 steps) to 23 s (6 atoms, 972 k-points, spin-polarised, 4 steps) on 16 vCPUs (AMD EPYC), summing to 2.2 min.", "r²SCAN single point, 5 runs (spin-polarised, light settings): from 33 s (12 atoms, 324 k-points) to 98 s (24 atoms, 200 k-points) on 16 vCPUs (AMD EPYC), summing to 5.8 min.", "r²SCAN single point, 2 runs (6 atoms, spin-polarised, light settings): 42 s (450 k-points) and 42 s (480 k-points) on 4 vCPUs (AMD EPYC).", "r²SCAN relaxation, 2 runs (12 atoms, 192 k-points, spin-polarised, 10 steps): 4.7 to 4.8 min each on 16 vCPUs (AMD EPYC).", "r²SCAN single point with band energies (12 atoms, 486 k-points, bands at 219 k-points, spin-polarised): 33 s on 16 vCPUs (AMD EPYC).", "Together these used 5.5 vCPU-hours."]}}